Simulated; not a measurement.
{"formula": "C15H15Cl2N3O4", "space_group": "P-1", "property": "effective masses", "method": {"name": "r²SCAN+rVV10 without spin–orbit coupling or phonons, as the bare bands' conductivity masses, averaged over each edge's carriers at 300 K", "program": "The DFT code and BoltzTraP2 26.3.1"}, "notes": ["A carrier's mass is the harmonic mean over directions.", "The distance to the next band is the least at one k-point, among the states within 0.1 eV of the edge.", "A density-of-states mass gives the effective density of states at 300 K, and can lie under the conductivity mass where a band isn't parabolic.", "Values are capped at 50 mₑ. A heavier mass is only rough, and the interpolation's noise can make it far too light.", "Coordinates of k are in the reciprocal axes of the conventional cell.", "The remaining notes are on the crystal's structure and ground state.", "In a crystal of molecules, the gap in r²SCAN+rVV10 was typically 35 to 45% narrower than by G₀W₀ in our tests."], "caution": "The crystal's structure or ground state is in some doubt; see the notes after the results.", "structure": {"cell": {"a": 8.256, "b": 9.583, "c": 11.783, "alpha": 84.47, "beta": 68.86, "gamma": 65.98}, "sites": [["C", "2i", 0.1065, 0.1932, 0.171], ["C", "2i", 0.1785, 0.5465, 0.5254], ["C", "2i", 0.199, 0.4007, 0.1079], ["C", "2i", 0.2021, 0.0833, 0.6014], ["C", "2i", 0.2159, 0.97, 0.5295], ["C", "2i", 0.239, 0.5182, 0.1357], ["C", "2i", 0.2479, 0.469, 0.9145], ["C", "2i", 0.2665, 0.1978, 0.55], ["C", "2i", 0.2835, 0.6075, 0.0395], ["C", "2i", 0.3044, 0.4246, 0.5847], ["C", "2i", 0.3103, 0.4973, 0.6923], ["C", "2i", 0.2994, 0.9696, 0.4038], ["C", "2i", 0.3562, 0.1911, 0.4241], ["C", "2i", 0.3527, 0.8224, 0.9644], ["C", "2i", 0.3724, 0.077, 0.3513], ["H", "2i", -0.0165, 0.2408, 0.1428], ["H", "2i", 0.0348, 0.6009, 0.591], ["H", "2i", 0.0753, 0.1367, 0.2556], ["H", "2i", 0.1743, 0.4973, 0.4475], ["H", "2i", 0.1664, 0.8823, 0.5712], ["H", "2i", 0.2268, 0.1121, 0.0999], ["H", "2i", 0.2151, 0.3481, 0.7987], ["H", "2i", 0.2365, 0.538, 0.2252], ["H", "2i", 0.2362, 0.6328, 0.4928], ["H", "2i", 0.2138, 0.9049, 0.9653], ["H", "2i", 0.4167, 0.2727, 0.3817], ["H", "2i", 0.4281, 0.8804, 0.9861], ["H", "2i", 0.4505, 0.3745, 0.5201], ["H", "2i", 0.4324, 0.761, 0.8754], ["H", "2i", 0.4415, 0.0723, 0.2536], ["O", "2i", 0.1535, 0.312, 0.1978], ["O", "2i", 0.2377, 0.3061, 0.6292], ["O", "2i", 0.3299, 0.7191, 0.0592], ["O", "2i", 0.3653, 0.6006, 0.6749], ["N", "2i", 0.2055, 0.3723, 0.9977], ["N", "2i", 0.2492, 0.4377, 0.8016], ["N", "2i", 0.2845, 0.5869, 0.929], ["Cl", "2i", 0.1112, 0.0813, 0.7584], ["Cl", "2i", 0.3133, 0.8332, 0.3097]], "relaxed_in": "r²SCAN+rVV10", "starting_structure": "a measured one from the Crystallography Open Database"}, "values": {"electron_mass_mₑ": 5.9, "electron_masses_by_direction_mₑ": {"at 25° from a": 3.2, "at 4° from c": 5.8, "at 2° from the normal to the ac plane": "over 50"}, "electron_density_of_states_mass_mₑ": 6.0, "effective_density_of_conduction_states_at_300_K_per_cm3": 3.7e+20, "conduction_bottom_at": "zone-boundary point k = (0, 0, 0.5)", "distance_to_the_next_conduction_band_eV": 0.04, "hole_mass_mₑ": 27, "hole_masses_by_direction_mₑ": {"at 20° from the normal to the ac plane": 13, "at 18° from [110]": 40, "at 9° from the normal to the ab plane": "over 50"}, "hole_density_of_states_mass_mₑ": 10, "effective_density_of_valence_states_at_300_K_per_cm3": 8e+20, "valence_top_at": "zone-boundary point k = (0, 0, 0.5)", "distance_to_the_next_valence_band_eV": 0.02}, "ground_state": {"method": "r²SCAN+rVV10", "program": "dft", "energy_above_hull_meV_per_atom": 303, "magnetic_order": "none"}, "notes_on_the_results": {"notes": ["Electrons, whose edge lies at the zone-boundary point k = (0, 0, 0.5): 3.21 mₑ at 25° from a, 5.75 at 4° from c and 54 at 2° from the normal to the ac plane, with a harmonic mean of 5.95. Their density-of-states mass, with all bands and valleys, is 6.03 mₑ. At the edge's own wavevector, the next band lies 0.14 eV higher. Among the states within 0.1 eV of the edge, that vertical distance falls to about 0.04 eV.", "Holes, whose edge lies at the zone-boundary point k = (0, 0, 0.5): 12.6 mₑ at 20° from the normal to the ac plane, 40.2 at 18° from [110] and 110 at 9° from the normal to the ab plane, with a harmonic mean of 26.5. Their density-of-states mass, with all bands and valleys, is 10.1 mₑ. At the edge's own wavevector, the next band lies 0.17 eV lower. Among the states within 0.1 eV of the edge, that vertical distance falls to about 0.02 eV.", "The remaining notes are on the crystal's structure and ground state.", "The crystal's relaxation moved far from the starting structure.", "Its volume ends 9% smaller than in the measured structure from which it began. The calculation leaves out thermal and zero-point expansion."], "on_the_method": {"known_error": "We have no test on crystals of molecules or on bands as narrow as its electrons' and holes', whose masses depend strongly on the functional, and whose real carriers often hop as small polarons."}}, "run_times": {"this_property": ["r²SCAN+rVV10 single point with band energies, 5 runs (78 atoms, 18 k-points): from 30 s (bands at 38 k-points) to 1.9 min (bands at 320 k-points) on 16 vCPUs (Intel Xeon), summing to 6.5 min.", "BoltzTraP2, band interpolation and Boltzmann transport (78 atoms, 7 bands, 324 irreducible k-points): 4 s on 4 vCPUs (AMD EPYC).", "Together these used 1.7 vCPU-hours."]}}